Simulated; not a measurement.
{"formula": "Cs2LiCeCl6", "space_group": "Fm-3m", "property": "effective masses", "method": {"name": "r²SCAN+U without spin–orbit coupling or phonons, as the bare bands' conductivity masses, averaged over each edge's carriers at 300 K", "program": "The DFT code and BoltzTraP2 26.3.1"}, "notes": ["The distance to the next band is the least at one k-point, among the states within 0.1 eV of the edge.", "A density-of-states mass is that of one band with both spins which would hold as many carriers.", "The moments are held in their order, which a real crystal may have lost at 300 K. Another order, even of nearly the same energy, can halve or double a heavy mass.", "Values are capped at 50 mₑ. A heavier mass is only rough, and the interpolation's noise can make it far too light.", "These masses can depend strongly on the U, and with the same U two codes differed by a quarter in one of our tests. Real carriers in such a crystal may hop as small polarons, which are left out.", "The remaining notes are on the crystal's structure and ground state.", "In our tests on UO₂, CeO₂ and CeF₃, the gap in r²SCAN+U was about 1 to 3 eV too narrow (against the measured gaps in Chen and Kaltsoyannis, J. Phys. Chem. C 126, 11426, 2022; Lukens et al., Chemical Science, 2023; and Itoh et al., Journal of Luminescence, 2009).", "r²SCAN+U can choose the wrong magnetic order, or give one to a crystal that really has none."], "caution": "Some of these results are doubtful; see the notes after them.", "structure": {"cell": {"a": 10.689}, "sites": [["Cs", "8c", 0.25, 0.25, 0.25], ["Li", "4a", 0, 0, 0], ["Ce", "4b", 0.5, 0.5, 0.5], ["Cl", "24e", 0.2429, 0, 0]], "relaxed_in": "r²SCAN+U (U = 1 eV on Ce)", "starting_structure": "a calculated one from the Open Quantum Materials Database"}, "values": {"electron_mass_mₑ": "over 50", "electron_density_of_states_mass_mₑ": 22, "effective_density_of_conduction_states_at_300_K_per_cm3": 2.6e+21, "conduction_bottom_at": "L", "distance_to_the_next_conduction_band_of_its_spin_eV": 0.0, "distance_to_the_conduction_bottom_of_the_other_spin_eV": 0.86, "hole_mass_mₑ": "over 50", "hole_density_of_states_mass_mₑ": 25, "effective_density_of_valence_states_at_300_K_per_cm3": 3.2e+21, "valence_top_at": "W", "distance_to_the_next_valence_band_of_its_spin_eV": 2.09, "distance_to_the_valence_top_of_the_other_spin_eV": 2.11}, "ground_state": {"method": "r²SCAN+U", "program": "dft", "energy_above_hull_meV_per_atom": 1, "magnetic_order": "ferromagnetic", "kind_of_order_is_decided_in_this_method": false}, "notes_on_the_results": {"notes": ["Electrons, whose edge lies at L: 58 mₑ in all directions. Their density-of-states mass, that of one band with both spins which would hold as many carriers as all their valleys do, is 22.2 mₑ. At the edge's own wavevector, the next band of its spin lies 0.07 eV higher. Among the states within 0.1 eV of the edge, that vertical distance falls to zero. The other spin's edge lies about 0.86 eV higher.", "The valence band comes within 0.02 eV of its top at L too.", "Holes, whose edge lies at W: 31000 mₑ in all directions. Their band comes within 0.02 eV of that edge at L, where the gap counts as direct. Their density-of-states mass, that of one band with both spins which would hold as many carriers as all their valleys do, is 25.1 mₑ. At the edge's own wavevector, the next band of its spin lies 2.32 eV lower. Among the states within 0.1 eV of the edge, that vertical distance falls to about 2.09 eV. The other spin's edge lies about 2.11 eV lower.", "HSE06 puts the conduction bottom at X, so the electrons' masses may differ from these.", "HSE06 puts the valence top at X, so the holes' masses may differ from these.", "The gap of these bands, 2.15 eV, is well under HSE06's, 4.83, so their edges may be other states than the real ones, or have other shapes.", "The conduction band may be cerium's 4f, which r²SCAN misplaces.", "A check of the slopes at some points suggests that the interpolation makes the electrons about 11% too heavy.", "The remaining notes are on the crystal's structure and ground state.", "The magnetic order is undecided, since the lowest states are too close to rank with confidence. The spins lie 7.6 Å or more apart and hardly couple, so they would be paramagnetic at all but the lowest temperatures."], "on_the_method": {"known_error": "We have no test on magnets or on bands as narrow as its electrons' and holes', whose masses depend strongly on the functional and the U, and whose real carriers often hop as small polarons."}}, "run_times": {"this_property": ["r²SCAN+U single point with band energies, 2 runs (10 atoms, 128 k-points, spin-polarised): 19 s (bands at 1 k-point) and 21 s (bands at 16 k-points) on 4 vCPUs (AMD EPYC).", "r²SCAN+U single point with band energies, 3 runs (10 atoms, 128 k-points, spin-polarised): from 12 s (bands at 38 k-points) to 44 s (bands at 320 k-points) on 16 vCPUs (AMD EPYC), summing to 82 s.", "BoltzTraP2, band interpolation and Boltzmann transport (10 atoms, 4 bands, 22 irreducible k-points): 3 s on 4 vCPUs (AMD EPYC).", "Together these used 25 vCPU-minutes."]}}